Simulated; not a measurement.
{"material": "amorphous Ga₂O₃", "defect": "interstitial Cu", "method": "These results are calculated by density functional theory, in the hybrid HSE06 unless a key names another functional. The film is modelled by 6 periodic cells, with no surface, which were chosen from 8 for a low energy and a wide gap. First the learned potential PET-MAD-S 1.6 quenched them from the melt at about 50 K/ps, with springs to keep hot anions from pairing. r²SCAN then aged each by keeping whichever of over 100 local disturbances lowered it, and r²SCAN+rVV10 relaxed it to zero stress. Plain r²SCAN then relaxed its atoms once more. Each site is a random hollow of a cell. The film only relaxes about the defect, and isn't melted or annealed with it, so an impurity that was there during growth may be bonded otherwise. The search can move the defect by a bond or more, and to another place at each charge. Our plane-wave PAW DFT code relaxed each charge at fixed volume and spin, first in r²SCAN (500 eV) from distorted starts and from the neighbouring charges' structures, and then in HSE06 (450 eV) from the best of those, at the k-point (¼, ¼, ¼), with Γ too for the band edges. Spin–orbit coupling and zero-point motion are left out. Charged cells have Kumagai and Oba's correction, and vertical levels that of Gake et al., both in our own code, with the film's dielectric constants from perturbation theory in r²SCAN, at Γ in one to three of its cells.", "known_error": "In our tests, mostly on vacancies, H and main-group guests in oxides and nitrides, a site's thermodynamic level in HSE06 moved by 0.05 eV in VASP at the same structures (root mean square), by 0.2 in a cell four times as large, and by 0.2 with 60% more starts, which moved a mean of six sites by 0.1. Most hardly moved, and a few by 1 eV or more. Those starts moved HSE06's vertical levels by 0.4 eV, and formation energies in both HSE06 and r²SCAN by 0.2, apart from two sites in Si₃N₄. Where we compared them, HSE06's gaps of such cells lay from about 1.5 eV under measured ones (SiO₂ and AlN) to about 1 over (Nb₂O₅), so whether a level near an edge is in a real film's gap isn't settled.", "check_against_measurements": "In HSE06, eleven vertical levels in amorphous oxides were 0.9 eV from measured absorption, photoemission and detrapping energies (root mean square), which misses our bar of 0.6, though an absorption also has the attraction that these leave out. The error in a change was 1.2 eV, against 2.1 for predicting none. HSE06's thermodynamic levels in two silicate glasses failed against redox potentials in melts: under 80% of pairs were in order, and changes were worse than predicting none. A melt compensates each charge and these cells don't, and the errors follow the defect's charge, by about 1 eV for each unit.", "definitions": "A level is the Fermi level at which two relaxed charges are equal in energy, whatever barrier lies between them. A vertical level keeps the atoms of its first charge, and has no attraction between electron and hole. Each method's edges are its own highest filled and lowest empty levels of the same cell with nothing added. They can be tail states, and they and the film's own traps can lie on the miscoordinated atoms that a fast quench leaves. U is the level at which a charge gains an electron less that at which it loses one. It is given only at sites where every carrier is on or beside the defect, and the spin on the Cu changes in both steps with no bond between anions made or broken, so its mean needn't be the difference of the mean levels. A carrier counts as spread if under about half of it lies in a sphere of 15 atoms' volume. So small a cell can't hold a shallow, hydrogen-like state. A state with no unpaired electron is spin-restricted. Each method has its own state of each charge, which is the lowest that it found, except that one with a spread carrier has to be 0.7 eV lower to count, and one with a carrier trapped elsewhere 0.5 eV. Charges that weren't tried can be lower, as the film itself can trap further carriers. A bond is any contact within 0.45 Å of the covalent radii's sum that no third atom bridges at over 80°. Formation energies have the Fermi level at the method's own valence edge, and exchange atoms with fcc Cu. They leave out what the glass itself gained, where undoing the defect shows a gain. If the Cu held all the change, its formal valence would be the charge. An atom's spin or share is that in its Voronoi cell.", "charges_tried": ["+3", "+2", "+1", "0", "−1"], "site": "4 of 6", "place_angstrom": [4.87, 3.01, 10.27], "the_host_cells_atoms_by_number_of_bonds_in_r2scan": {"Ga": {"4": 15, "5": 23, "6": 4}, "O": {"3": 53, "4": 10}}, "structure_before_relaxing_made_from_the_r2scan_host": {"lattice_angstrom": [[10.569, -0.073, -0.268], [-0.071, 10.594, 0.08], [-0.266, 0.076, 10.57]], "positions_angstrom": {"Ga1": [5.75, 8.42, 4.75], "Ga2": [0.6, 3.63, 4.98], "Ga3": [1.84, 9.27, 3.07], "Ga4": [3.6, 7.51, 6.93], "Ga5": [6.19, 9.57, 7.2], "Ga6": [1.08, 9.78, 0.24], "Ga7": [9.38, 9.26, 2.07], "Ga8": [5.06, 2.81, 3.34], "Ga9": [3.12, 1.49, 0.92], "Ga10": [7.86, 6.61, 6.37], "Ga11": [5.91, 2.19, 6.37], "Ga12": [7.28, 0.48, 4.23], "Ga13": [10.01, 6.97, 4.43], "Ga14": [1.47, 3.83, 9.96], "Ga15": [7.93, 7.07, 0.19], "Ga16": [7.8, 3.69, 4.24], "Ga17": [5.35, 0.47, 9.79], "Ga18": [3.54, 5.74, 9.87], "Ga19": [9.54, 4.31, 1.7], "Ga20": [6.12, 4.52, 1.06], "Ga21": [9.98, 2.07, 9.99], "Ga22": [9.15, 9.82, 6.56], "Ga23": [0.94, 1.61, 7.55], "Ga24": [0.95, 8.21, 8.66], "Ga25": [3.84, 2.69, 8.31], "Ga26": [8.58, 10.05, 9.67], "Ga27": [7.16, 2.46, 9.34], "Ga28": [0.76, 6.53, 0.89], "Ga29": [4.34, 7.13, 2.34], "Ga30": [9.33, 5.62, 9.03], "Ga31": [4.71, 10.16, 2.38], "Ga32": [2.49, 4.43, 2.23], "Ga33": [7.83, 1.65, 1.48], "Ga34": [2.11, 6.01, 4.49], "Ga35": [7.45, 6.41, 3.06], "Ga36": [10.12, 1.03, 3.78], "Ga37": [4.97, 4.96, 5.73], "Ga38": [6.31, 5.44, 8.51], "Ga39": [8.95, 3.47, 7.28], "Ga40": [2.84, 1.27, 5.24], "Ga41": [1.12, 9.18, 5.79], "Ga42": [4.0, 8.6, 9.93], "O43": [0.43, -0.04, 6.88], "O44": [8.92, 7.64, 2.99], "O45": [-0.41, 0.32, 0.46], "O46": [7.54, 6.81, 8.97], "O47": [5.89, 4.25, 4.35], "O48": [6.12, 6.02, 6.78], "O49": [4.56, 4.07, 2.01], "O50": [2.29, 5.37, 0.38], "O51": [9.59, 3.0, 3.75], "O52": [5.73, 6.98, 3.63], "O53": [3.86, 1.63, 9.93], "O54": [7.19, 0.71, 10.33], "O55": [4.38, 1.34, 2.3], "O56": [2.17, 10.56, 1.52], "O57": [2.04, 2.95, 1.13], "O58": [0.43, 5.53, 5.16], "O59": [4.7, 8.76, 6.19], "O60": [2.31, 4.08, 4.12], "O61": [7.86, 4.58, 2.51], "O62": [4.3, 7.1, 0.54], "O63": [6.68, 6.37, 1.3], "O64": [6.91, 2.1, 3.29], "O65": [10.26, 9.3, 9.02], "O66": [3.53, 6.12, 5.72], "O67": [3.68, 8.76, 2.95], "O68": [2.22, 9.07, 9.74], "O69": [0.75, 8.31, 1.51], "O70": [6.37, 0.44, 5.93], "O71": [5.17, 9.58, 8.74], "O72": [8.52, 0.3, 2.54], "O73": [7.92, 9.82, 7.95], "O74": [8.43, 8.77, 0.51], "O75": [5.74, 1.76, 8.3], "O76": [0.14, 10.06, 3.44], "O77": [9.33, 5.82, 0.39], "O78": [2.75, 1.69, 7.1], "O79": [1.07, 1.89, 9.39], "O80": [8.8, 1.91, 8.52], "O81": [5.22, 4.94, 9.88], "O82": [4.89, 3.67, 7.04], "O83": [0.3, 6.75, 9.53], "O84": [6.77, 2.88, 0.52], "O85": [4.49, 2.01, 4.93], "O86": [3.97, 7.07, 8.64], "O87": [7.25, 8.35, 5.93], "O88": [0.05, 3.09, 6.8], "O89": [1.87, 8.08, 7.09], "O90": [2.86, 4.19, 8.85], "O91": [5.04, 9.78, 0.63], "O92": [2.44, 10.11, 4.85], "O93": [8.91, 0.4, 5.08], "O94": [0.57, 5.19, 2.26], "O95": [6.11, 9.78, 3.55], "O96": [9.38, 2.64, 0.97], "O97": [9.92, 8.24, 5.85], "O98": [7.6, 4.12, 8.68], "O99": [9.11, 5.48, 7.18], "O100": [8.26, 5.86, 4.7], "O101": [1.15, 1.82, 4.69], "O102": [10.25, 3.99, 9.39], "O103": [7.62, 3.04, 6.01], "O104": [1.25, 7.81, 4.33], "O105": [2.91, 6.18, 2.83], "Cu106": [4.87, 3.01, 10.27]}}, "gap_in_hse06_ev": 3.67, "gap_in_r2scan_ev": 2.52, "levels": [{"charges": "+3/+2", "above_valence_edge_in_hse06_ev": 0.49, "below_conduction_edge_in_hse06_ev": 3.18, "above_valence_edge_in_r2scan_ev": -0.59, "notes_on_hse06": ["Here a carrier lies mainly on the film's atoms beyond the defect's first neighbours at charge +3, in a trap that the film has anyway or that the defect made."]}, {"charges": "+2/+1", "above_valence_edge_in_hse06_ev": 1.77, "below_conduction_edge_in_hse06_ev": 1.91, "above_valence_edge_in_r2scan_ev": 0.95}, {"charges": "+1/0", "above_valence_edge_in_hse06_ev": 4.7, "below_conduction_edge_in_hse06_ev": -1.02, "above_valence_edge_in_r2scan_ev": 3.53, "notes_on_hse06": ["Here it lies above the conduction edge, so charge 0 is at best metastable."]}, {"charges": "0/−1", "above_valence_edge_in_hse06_ev": 2.84, "below_conduction_edge_in_hse06_ev": 0.83, "above_valence_edge_in_r2scan_ev": 2.06, "notes_on_hse06": ["Here neither charge is the lowest anywhere in the gap."]}, {"charges": "+1/−1", "above_valence_edge_in_hse06_ev": 3.77, "below_conduction_edge_in_hse06_ev": -0.1, "above_valence_edge_in_r2scan_ev": 2.79, "notes_on_hse06": ["Here it lies above the conduction edge, so charge −1 is at best metastable."]}], "vertical_levels": [{"from_charge": "+2", "to_charge": "+1", "above_valence_edge_in_hse06_ev": 3.44, "below_conduction_edge_in_hse06_ev": 0.23}, {"from_charge": "+1", "to_charge": "+2", "above_valence_edge_in_hse06_ev": 0.42, "below_conduction_edge_in_hse06_ev": 3.26}, {"from_charge": "0", "to_charge": "+1", "above_valence_edge_in_hse06_ev": 0.73, "below_conduction_edge_in_hse06_ev": 2.94}, {"from_charge": "0", "to_charge": "−1", "above_valence_edge_in_hse06_ev": 3.75, "below_conduction_edge_in_hse06_ev": -0.07, "notes_on_hse06": ["Here it lies within the conduction band."]}, {"from_charge": "−1", "to_charge": "0", "above_valence_edge_in_hse06_ev": 1.93, "below_conduction_edge_in_hse06_ev": 1.74}], "u_by_charge_in_hse06_ev": {"+1": 2.93, "0": -1.85}, "states_in_hse06": [{"charge": "+3", "unpaired_electrons": 2, "carriers": "some trapped elsewhere in the film", "lowest_of_the_charges_tried_at_fermi_levels": "below 0.49 eV", "formation_energy_in_r2scan_ev": -0.26, "correction_included_in_hse06_ev": 1.79, "bonds_of_the_added_Cu": "O at 1.90, O at 1.94, O at 2.00, O at 2.00, O at 2.25 Å", "atoms_with_most_spin": [{"atom": "Cu106", "spin": 0.7}, {"atom": "O65", "spin": 0.61, "from_the_added_atom_angstrom": 7.0, "bonds": "Ga at 1.86, Ga at 2.04, Ga at 2.13 Å"}, {"atom": "O83", "spin": 0.34, "from_the_added_atom_angstrom": 5.6, "bonds": "Ga at 1.85, Ga at 1.94, Ga at 2.00 Å"}], "other_minima": [{"uncorrected_energy_over_this_in_hse06_ev": 0.62, "unpaired_electrons": 0, "carriers": "on or beside the defect"}], "unpaired_electrons_tried_in_either_method": [0, 2], "starts": {"HSE06": 3, "r²SCAN": 21}, "largest_force_ev_per_angstrom": 0.036, "relaxed_positions_of_atoms_that_moved_over_0.15_angstrom": {"Ga9": [3.0, 1.4, 1.01], "Ga18": [3.54, 5.9, 10.0], "Ga19": [9.59, 4.16, 1.83], "Ga20": [6.32, 4.66, 1.26], "Ga25": [3.79, 2.6, 8.04], "O43": [0.38, -0.14, 7.02], "O45": [-0.33, 0.3, 0.15], "O51": [9.58, 3.1, 3.62], "O63": [6.7, 6.52, 1.38], "O65": [10.15, 8.9, 9.12], "O81": [5.27, 5.09, 10.03], "O90": [3.13, 4.01, 9.1], "O96": [9.29, 2.64, 0.83], "Cu106": [4.54, 3.32, 10.36]}}, {"charge": "+2", "unpaired_electrons": 1, "carriers": "on or beside the defect", "lowest_of_the_charges_tried_at_fermi_levels": "above 0.49 eV and below 1.77 eV", "formation_energy_in_r2scan_ev": -0.85, "correction_included_in_hse06_ev": 1.04, "bonds_of_the_added_Cu": "O at 1.90, O at 1.94, O at 1.97, O at 2.01, O at 2.26 Å", "atoms_with_most_spin": [{"atom": "Cu106", "spin": 0.7}], "unpaired_electrons_tried_in_either_method": [1], "starts": {"HSE06": 2, "r²SCAN": 14}, "largest_force_ev_per_angstrom": 0.019, "relaxed_positions_of_atoms_that_moved_over_0.15_angstrom": {"Ga9": [3.01, 1.39, 1.01], "Ga18": [3.55, 5.88, 10.0], "Ga19": [9.57, 4.21, 1.82], "Ga20": [6.33, 4.67, 1.26], "Ga25": [3.81, 2.57, 8.06], "O51": [9.57, 3.13, 3.63], "O63": [6.72, 6.53, 1.36], "O81": [5.29, 5.08, 10.03], "O90": [3.14, 3.98, 9.11], "O96": [9.26, 2.69, 0.85], "Cu106": [4.56, 3.31, 10.37]}}, {"charge": "+1", "unpaired_electrons": 0, "carriers": "on or beside the defect", "lowest_of_the_charges_tried_at_fermi_levels": "above 1.77 eV", "formation_energy_in_r2scan_ev": 0.1, "correction_included_in_hse06_ev": 0.35, "bonds_of_the_added_Cu": "O at 1.93, O at 2.01, O at 2.14, O at 2.29, Ga at 2.46 Å", "unpaired_electrons_tried_in_either_method": [0, 2], "starts": {"HSE06": 1, "r²SCAN": 15}, "largest_force_ev_per_angstrom": 0.045, "relaxed_positions_of_atoms_that_moved_over_0.15_angstrom": {"Ga9": [2.98, 1.41, 0.96], "Ga19": [9.57, 4.22, 1.86], "Ga20": [6.36, 4.67, 1.16], "O49": [4.73, 4.05, 1.93], "O51": [9.55, 3.14, 3.69], "O53": [3.75, 1.51, 9.89], "O63": [6.75, 6.53, 1.33], "Cu106": [4.47, 3.05, 10.81]}}, {"charge": "0", "unpaired_electrons": 1, "carriers": "on or beside the defect", "formation_energy_in_r2scan_ev": 3.63, "bonds_of_the_added_Cu": "O at 1.82, O at 1.91, O at 2.26, Ga at 2.49, Ga at 2.63 Å", "shortest_new_or_shortened_unbridged_contacts_between_the_films_cations": ["Ga14–Ga25 at 2.61 Å"], "atoms_with_most_spin": [{"atom": "Cu106", "spin": 0.49}, {"atom": "Ga14", "spin": 0.12, "from_the_added_atom_angstrom": 2.6, "bonds": "O at 1.83, O at 1.90, O at 1.92, Ga at 2.61, Cu at 2.63 Å"}], "other_minima": [{"uncorrected_energy_over_this_in_hse06_ev": -0.58, "unpaired_electrons": 1, "carriers": "some spread over the cell"}], "unpaired_electrons_tried_in_either_method": [1], "starts": {"HSE06": 2, "r²SCAN": 15}, "largest_force_ev_per_angstrom": 0.024, "relaxed_positions_of_atoms_that_moved_over_0.15_angstrom": {"Ga2": [0.53, 3.63, 4.82], "Ga3": [1.8, 9.08, 2.7], "Ga4": [3.62, 7.24, 7.11], "Ga6": [1.21, 10.24, -0.38], "Ga7": [9.54, 9.12, 2.01], "Ga9": [3.09, 1.39, 1.12], "Ga10": [8.04, 6.69, 6.43], "Ga11": [5.75, 2.25, 6.58], "Ga12": [7.18, 0.55, 4.47], "Ga14": [1.78, 3.79, 9.97], "Ga16": [7.78, 3.89, 4.27], "Ga17": [5.46, 0.61, 9.86], "Ga18": [3.51, 6.06, 9.82], "Ga22": [9.23, 9.62, 6.63], "Ga23": [0.87, 1.51, 7.32], "Ga24": [0.92, 8.06, 8.61], "Ga25": [3.07, 3.77, 7.7], "Ga27": [7.25, 2.69, 9.49], "Ga30": [9.34, 5.37, 9.09], "Ga36": [10.12, 0.71, 3.77], "Ga37": [5.17, 5.06, 5.67], "Ga38": [6.23, 5.76, 8.63], "Ga39": [8.91, 3.41, 7.07], "Ga40": [2.81, 1.59, 5.0], "Ga41": [1.67, 9.27, 5.73], "Ga42": [4.08, 8.8, 9.96], "O43": [0.52, -0.16, 6.57], "O45": [-0.37, 0.37, 0.27], "O46": [7.53, 7.06, 8.92], "O47": [5.93, 4.36, 4.22], "O48": [6.3, 5.98, 6.8], "O51": [9.48, 3.32, 3.62], "O53": [3.82, 1.47, 10.15], "O55": [4.23, 1.28, 2.55], "O56": [2.09, 10.44, 1.29], "O59": [4.63, 8.65, 6.31], "O61": [7.74, 4.65, 2.41], "O62": [4.16, 7.29, 0.56], "O65": [10.27, 9.32, 8.74], "O66": [3.7, 6.16, 5.59], "O68": [2.25, 9.05, 9.58], "O69": [0.67, 8.13, 1.54], "O70": [6.25, 0.52, 6.1], "O71": [5.16, 9.81, 8.78], "O72": [8.75, 0.28, 2.49], "O75": [5.81, 2.03, 8.5], "O76": [0.28, 9.88, 3.42], "O78": [2.48, 2.25, 6.78], "O79": [1.01, 1.45, 9.17], "O80": [8.75, 2.17, 8.48], "O81": [5.04, 4.95, 9.92], "O82": [4.78, 3.85, 7.01], "O84": [6.6, 2.83, 0.61], "O85": [4.54, 2.21, 4.99], "O86": [4.55, 7.24, 8.72], "O88": [-0.08, 2.94, 6.57], "O90": [2.75, 5.56, 8.1], "O91": [5.17, 9.85, 0.74], "O92": [2.77, 10.39, 4.9], "O93": [8.88, 0.24, 5.11], "O94": [0.62, 5.06, 2.19], "O95": [6.11, 9.83, 3.71], "O96": [9.24, 2.7, 0.82], "O97": [9.64, 7.83, 6.17], "O98": [7.54, 4.48, 9.17], "O99": [9.09, 5.26, 7.25], "O101": [1.01, 1.83, 4.36], "O102": [10.55, 3.88, 9.42], "O103": [7.46, 3.06, 5.97], "O104": [1.34, 7.85, 4.46], "Cu106": [4.33, 3.18, 9.77]}}, {"charge": "−1", "unpaired_electrons": 0, "carriers": "on or beside the defect", "formation_energy_in_r2scan_ev": 5.69, "correction_included_in_hse06_ev": -0.06, "bonds_of_the_added_Cu": "O at 1.90, O at 1.97, O at 2.34, Ga at 2.38, Ga at 2.56 Å", "shortest_new_or_shortened_unbridged_contacts_between_the_films_cations": ["Ga14–Ga25 at 2.48 Å"], "unpaired_electrons_tried_in_either_method": [0], "starts": {"HSE06": 1, "r²SCAN": 21}, "largest_force_ev_per_angstrom": 0.017, "relaxed_positions_of_atoms_that_moved_over_0.15_angstrom": {"Ga2": [0.52, 3.62, 4.83], "Ga3": [1.81, 9.09, 2.67], "Ga4": [3.64, 7.23, 7.12], "Ga6": [1.21, 10.23, -0.41], "Ga7": [9.55, 9.11, 2.01], "Ga9": [3.11, 1.4, 1.1], "Ga10": [8.03, 6.68, 6.44], "Ga11": [5.73, 2.24, 6.58], "Ga12": [7.2, 0.52, 4.49], "Ga14": [1.76, 3.79, 9.89], "Ga16": [7.78, 3.9, 4.29], "Ga17": [5.45, 0.62, 9.86], "Ga18": [3.52, 6.05, 9.82], "Ga19": [9.53, 4.23, 1.84], "Ga22": [9.31, 9.61, 6.73], "Ga23": [0.89, 1.52, 7.31], "Ga24": [0.94, 8.04, 8.59], "Ga25": [3.01, 3.78, 7.75], "Ga27": [7.2, 2.7, 9.49], "Ga30": [9.31, 5.38, 9.09], "Ga36": [10.13, 0.66, 3.81], "Ga37": [5.15, 5.04, 5.69], "Ga38": [6.22, 5.8, 8.65], "Ga39": [8.9, 3.39, 7.1], "Ga40": [2.8, 1.6, 4.97], "Ga41": [1.72, 9.26, 5.7], "Ga42": [4.1, 8.79, 9.96], "O43": [0.56, -0.15, 6.52], "O45": [-0.37, 0.33, 0.24], "O46": [7.59, 7.03, 8.92], "O47": [5.93, 4.35, 4.23], "O48": [6.3, 5.95, 6.81], "O51": [9.47, 3.35, 3.65], "O53": [3.81, 1.42, 10.15], "O55": [4.24, 1.27, 2.53], "O56": [2.08, 10.45, 1.28], "O59": [4.6, 8.66, 6.31], "O61": [7.74, 4.66, 2.42], "O62": [4.13, 7.28, 0.56], "O65": [10.29, 9.32, 8.64], "O66": [3.72, 6.19, 5.55], "O68": [2.25, 9.03, 9.59], "O69": [0.67, 8.12, 1.53], "O70": [6.24, 0.51, 6.09], "O71": [5.16, 9.82, 8.78], "O72": [8.75, 0.26, 2.51], "O75": [5.83, 1.99, 8.47], "O76": [0.29, 9.86, 3.42], "O78": [2.48, 2.24, 6.73], "O79": [0.98, 1.43, 9.16], "O80": [8.73, 2.17, 8.51], "O81": [5.07, 4.98, 9.96], "O82": [4.72, 3.83, 7.0], "O84": [6.68, 2.83, 0.65], "O85": [4.55, 2.19, 4.97], "O86": [4.63, 7.26, 8.74], "O88": [-0.1, 2.93, 6.58], "O90": [2.82, 5.68, 8.06], "O91": [5.21, 9.8, 0.75], "O92": [2.77, 10.39, 4.83], "O93": [8.89, 0.2, 5.15], "O94": [0.63, 5.06, 2.2], "O95": [6.1, 9.81, 3.72], "O97": [9.64, 7.82, 6.18], "O98": [7.53, 4.48, 9.16], "O99": [9.09, 5.25, 7.24], "O101": [0.99, 1.83, 4.34], "O102": [10.5, 3.89, 9.45], "O103": [7.45, 3.05, 5.99], "O104": [1.35, 7.84, 4.46], "Cu106": [4.25, 3.21, 9.69]}}]}